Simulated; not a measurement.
{"material": "amorphous Zn₅₈Sn₂₆In₁₆ oxide", "nominal_atomic_percent": {"In": 6.84, "O": 57.26, "Sn": 11.11, "Zn": 24.79}, "how_its_cells_were_made": "The learned potential PET-MAD-S 1.6 cooled 6 melts of about 100 atoms (starting temperature 3100 to 3800 K) at 67 to 84 K/ps, with its pressure corrected to DFT's, to 45% of their starting temperature, and then to 300 K in a few ps. VASP, in r²SCAN+rVV10 without spin, then relaxed each glass's atoms and volume at 0 K. Springs kept the hot anions from pairing. So fast a quench leaves more disorder than a real glass has, and the composition may really crystallise or unmix.", "cell": "Number 6 of 6. One cell's values scatter about the glass's.", "atoms_in_the_cell": {"In": 6, "O": 56, "Sn": 11, "Zn": 25}, "structure": {"method": "A learned potential's quench, last relaxed in r²SCAN+rVV10 by our DFT code.", "cubic_cell_side_angstrom": 10.799, "positions_angstrom": {"In": [[8.77, 7.39, 10.21], [1.34, 0.08, 7.31], [10.13, 5.87, 7.42], [4.47, 1.51, 6.55], [9.22, 7.23, 4.69], [7.14, 4.43, 6.93]], "O": [[7.88, 9.06, 1.64], [4.79, 8.65, 8.58], [5.4, 6.23, 2.96], [1.37, 6.65, 10.39], [10.74, 5.93, 5.27], [9.09, 4.18, 6.59], [6.74, 3.21, 3.36], [1.79, 2.02, 2.18], [1.18, 1.82, 8.43], [9.9, 9.1, 5.58], [7.49, 0.07, 3.75], [3.51, 2.14, 4.71], [5.29, 8.94, 2.59], [10.32, 8.09, 0.62], [4.22, 3.9, 2.19], [0.39, 10.64, 10.64], [5.04, 1.05, 2.28], [2.35, 10.1, 3.11], [6.59, 2.45, 6.26], [3.77, 3.28, 7.52], [5.8, 5.31, 5.71], [4.93, 8.36, 5.72], [5.24, 0.3, 4.99], [4.76, 2.52, 0.0], [7.93, 9.06, 9.16], [0.9, 4.84, 8.26], [10.66, 5.05, 1.45], [0.91, 0.49, 5.33], [1.86, 9.09, 8.34], [7.28, 4.11, 0.76], [2.01, 8.33, 5.48], [4.38, 6.41, 10.76], [8.56, 1.98, 8.98], [7.1, 6.85, 0.44], [8.18, 5.99, 3.16], [2.59, 9.05, 0.46], [7.32, 8.04, 4.28], [10.73, 8.03, 3.28], [2.46, 6.84, 2.64], [3.35, 10.6, 6.9], [10.27, 7.86, 8.69], [3.33, 6.55, 7.69], [3.27, 5.47, 4.93], [1.13, 3.41, 5.44], [10.41, 2.88, 10.75], [5.73, 1.04, 8.35], [5.61, 9.9, 10.8], [7.33, 10.12, 6.86], [10.49, 0.0, 2.82], [10.09, 10.7, 7.97], [8.51, 7.11, 6.81], [7.56, 1.32, 1.31], [2.33, 4.21, 10.53], [9.3, 5.35, 9.58], [6.45, 4.32, 8.89], [9.62, 3.07, 3.22]], "Sn": [[6.43, 10.49, 1.75], [10.36, 1.28, 9.48], [5.98, 2.74, 1.56], [6.45, 9.57, 5.09], [6.84, 7.47, 2.34], [0.42, 4.77, 10.24], [0.73, 9.57, 4.38], [6.18, 9.99, 8.9], [3.39, 8.52, 7.07], [0.97, 8.63, 10.05], [9.09, 9.01, 7.43]], "Zn": [[8.22, 3.65, 9.89], [6.05, 5.47, 10.43], [1.64, 3.34, 7.29], [2.96, 5.86, 9.46], [8.76, 4.51, 2.04], [7.59, 1.36, 7.47], [4.26, 8.4, 10.48], [1.69, 6.53, 4.64], [1.56, 1.97, 4.3], [9.71, 9.29, 2.0], [3.29, 8.59, 2.3], [4.99, 2.92, 9.02], [3.79, 0.5, 3.64], [3.62, 3.87, 4.01], [8.92, 1.24, 2.86], [6.61, 1.7, 4.47], [0.25, 3.1, 1.88], [6.6, 4.97, 3.96], [0.71, 6.82, 1.76], [1.33, 0.17, 1.56], [3.81, 5.76, 1.72], [10.17, 3.95, 4.97], [3.98, 5.05, 6.71], [3.05, 2.89, 0.89], [4.72, 6.79, 4.71]]}}, "density": {"method": "The volume that VASP's r²SCAN+rVV10 gave after the learned potential's quench.", "known_error": "It was 4% from the measured density (root mean square) in 45 oxide glasses and dense films.", "g_per_cm3": 5.97}, "thermal_conductivity": {"method": "Calculated by the harmonic theory of Allen and Feldman, in r²SCAN+rVV10 without spin, by our plane-wave PAW DFT code. That relaxed the cell's atoms again at its volume, to 0.003 eV/Å, and found its force constants by perturbation theory, at 500 eV and Γ. They were interpolated to 4×4×4 wavevectors, with the long-ranged forces of the Born charges. A mode's diffusivity sums its couplings to the others by the heat flux, and we gave that sum's delta function a Gaussian's standard deviation of 0.98 meV, which is four spacings of the lower half of the modes. The modes have Bose–Einstein statistics, and the structure is frozen at every temperature. Anharmonicity, the long free paths of sound waves, any electrons' heat and a film's interfaces are left out.", "known_error": "It usually reads low, and it failed its check on films. For about 55 bulk oxide glasses at room temperature, it gave a median 0.8 of the measured value, and 0.65 to 1.1 for eight in ten. About a quarter of those were measured as diffusivities, which we multiplied by our own heat capacities. For 19 oxide and nitride films the median was 0.8 too, but that range was 0.5 to 1.6, and it predicted the changes between one laboratory's films no better than assuming none. In–Zn and In–Ga–Zn oxides read 0.45 to 0.75, and no oxide of Hf or Zr could be checked. Other temperatures are nearly unchecked, and the cold values can be much lower still, as Si₃N₄'s was at 100 K.", "cautions": ["Some of these results are doubtful; see the notes after them."], "at_300_k_w_per_m_k": 0.744, "along_x_y_and_z_at_300_k_w_per_m_k": [0.719, 0.77, 0.744], "by_temperature_w_per_m_k": {"100 K": 0.438, "150 K": 0.564, "200 K": 0.648, "250 K": 0.705, "300 K": 0.744, "400 K": 0.792, "500 K": 0.818, "600 K": 0.833}, "notes_on_the_results": {"cautions": ["In this cell, the Bragg reflections are near or over our limit for a glass, so there may be some crystalline order."]}}, "dielectric_response": {"method": "Perturbation theory in r²SCAN+rVV10 by our DFT code, on a shifted 2×2×2 mesh, with the ions' part from the harmonic modes at Γ. One soft mode can dominate that part in a cell.", "known_error": "These weren't themselves checked against measurements. In 356 oxide cells both constants were a median 2% above those of a method in VASP, whose static constant erred by about 25% against measured oxides. That one was 1.6 to 1.8 times too high for five of nine films with much La or Zr, and only 0.4 to 0.6 of the four highest measured constants, those of Nb₂O₅, SrTa₂O₆, LaLuO₃ and a bismuth borate.", "electronic_dielectric_constant": 4.21, "static_dielectric_constant": 12.1, "mean_born_charges_e": {"In": 3.15, "O": -2.07, "Sn": 3.95, "Zn": 2.14}}, "run_times": ["r²SCAN+rVV10 relaxation, perturbation theory with a field and Allen–Feldman sums in our DFT code (98 atoms): 679 s on 16 vCPUs (AMD EPYC)."]}